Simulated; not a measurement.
{"formula": "CeZr2N4", "space_group": "R-3m", "property": "electric field gradients and quadrupole couplings", "method": {"name": "r²SCAN", "program": "dft", "known_error": "In our tests on 74 crystals, 83 quadrupole couplings of various elements lay typically 10% from the measured ones, and within 25% four times in five, though small ones can be far off."}, "notes": ["The gradients are for atoms at rest. Vzz is the tensor's principal value of largest size. A coupling is the size of eQVzz/h, for the isotope's tabulated quadrupole moment Q (Stone, IAEA, INDC(NDS)-0833, 2021). A site's number counts its element's sites in the structure's order.", "Spin–orbit coupling is left out, which can move the gradients at and beside Ce. In our tests it moved some heavy elements' by next to nothing, and Bi's in Bi₂Se₃ by over half.", "The remaining notes are on the crystal's structure and ground state.", "The gap in r²SCAN is typically 20 to 30% too narrow, by our tests."], "caution": "The crystal's structure or ground state is in some doubt; see the notes after the results.", "values": {"sites": {"Ce": {"Vzz_1e21_V_per_m2": 17.3, "asymmetry": 0.0}, "Zr": {"Vzz_1e21_V_per_m2": 7.7, "asymmetry": 0.0, "isotope": "91Zr", "quadrupole_coupling_size_MHz": 32.8, "highest_NQR_line_MHz": 9.83}, "N1": {"Vzz_1e21_V_per_m2": 0.89, "asymmetry": 0.0, "Vzz_axis": "along c (towards a neighbouring Zr)", "isotope": "14N", "quadrupole_coupling_size_MHz": 0.438, "highest_NQR_line_MHz": 0.328}, "N2": {"Vzz_1e21_V_per_m2": 0.084, "asymmetry": 0.0, "Vzz_axis": "along c", "isotope": "14N", "quadrupole_coupling_size_MHz": 0.041, "highest_NQR_line_MHz": 0.031}}}, "structure": {"cell": {"a": 3.573, "c": 25.105}, "sites": [["Ce", "3a", 0, 0, 0], ["Zr", "6c", 0, 0, 0.2193], ["N", "6c", 0, 0, 0.1315], ["N", "6c", 0, 0, 0.3817]], "relaxed_in": "r²SCAN", "starting_structure": "a calculated one, made by putting other elements into a structure from the Materials Project or the Crystallography Open Database and relaxing it with the learned potential PET-OMat"}, "ground_state": {"method": "r²SCAN", "program": "dft", "energy_above_hull_meV_per_atom": 41, "magnetic_order": "none"}, "notes_on_the_results": {"notes": ["By Löwdin's projections, N1's p orbital along the axis of Vzz holds 1.38 electrons, and the two across it 1.42 each on average; N2's p orbital along the axis of Vzz holds 1.37 electrons, and the two across it 1.37 each on average. These counts move charge from anions to cations, so they compare only between sites with like neighbours, and to about 0.03 electron. In our tests an imbalance of under 0.2 electron followed the gradient poorly.", "The remaining notes are on the crystal's structure and ground state.", "The crystal lies 41 meV per atom above another structure of this formula, one from Alexandria in space group Cmcm."]}, "run_times": {"this_property": ["r²SCAN single point with electric field gradients (7 atoms, 512 k-points): 18 s on 4 vCPUs (Intel Xeon).", "r²SCAN single point (7 atoms, 512 k-points): 24 s on 4 vCPUs (Intel Xeon).", "Together these used 2.8 vCPU-minutes."]}}